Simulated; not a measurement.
{"formula": "SrAl2Cl8", "space_group": "I4_1/acd", "property": "relaxed structure and formation energy", "method": {"name": "r²SCAN+rVV10", "program": "dft"}, "notes": ["A learned potential took the relaxation's first steps, and DFT finished it. No distortion of lower symmetry was looked for, except any that an order of spins or orbitals brings, so the crystal may be unstable against one.", "The hull is built from a list of measured and predicted phases of these elements, in the same method. Most of those were relaxed by a learned potential and then loosely by DFT, which in a few left the potential's cell as it was.", "A label such as Cl1 counts that element's sites, in the structure's order.", "Through its 8 Cl, Sr shares edges with 4 Al. Through its 4 Cl, Al shares edges with 2 Sr.", "The formation energy is relative to fcc Sr (ferromagnetic in r²SCAN+rVV10, unlike the real metal; the moments lower that metal by about 8 meV per Sr atom), fcc Al and Cl₂ molecules.", "A real form can lie above another if it is made at high pressure or temperature. DFT can also misrank two forms, as r²SCAN puts rutile above anatase, and hcp Co above bcc.", "The gap of a halide in r²SCAN+rVV10 is typically 25 to 35% too narrow, by our tests."], "structure": {"origin_choice": 2, "cell": {"a": 11.23, "c": 20.576}, "sites": [["Sr", "8b", 0, 0.25, 0.125], ["Al", "16e", 0.0346, 0, 0.25], ["Cl", "32g", 0.0708, 0.0064, 0.8365], ["Cl", "32g", 0.0931, 0.1085, 0.0124]], "relaxed_in": "r²SCAN+rVV10", "before_relaxation": {"source": "a calculated one from the Materials Project", "space_group": "I4_1/acd", "origin_choice": 2, "cell": {"a": 11.411, "c": 20.545}, "sites": [["Sr", "8b", 0, 0.25, 0.125], ["Al", "16e", 0.0364, 0, 0.25], ["Cl", "32g", 0.0681, 0.0018, 0.8363], ["Cl", "32g", 0.0947, 0.1099, 0.011]]}}, "values": {"formation_energy_eV_per_atom": -2.15, "energy_above_hull_meV_per_atom": 11, "cohesive_energy_eV_per_atom": 3.96, "band_gap_eV": 6.32, "gap_is_direct": false, "least_direct_gap_eV": 6.33, "density_g_per_cm3": 2.18, "volume_Å3_per_atom": 29.49, "magnetic_order": "none", "dimensions_of_bonding": 3, "is_polar": false, "nearest_neighbours_Å": {"Al–Cl": 2.14, "Sr–Cl": 3.0}, "neighbours": {"Sr": "8 Cl (4 at 3.00 and 4 at 3.09 Å)", "Al": "4 Cl (2 at 2.14 and 2 at 2.15 Å) [AlCl₄ tetrahedron, angles 104 to 113°]", "Cl1": "1 Al at 2.14 Å and 1 Sr at 3.09 Å", "Cl2": "1 Al at 2.15 Å and 1 Sr at 3.00 Å"}, "shortest_distances_of_other_pairs_Å": {"Sr–Al": 3.83}, "lowest_mixture_of_other_formulas": [{"formula": "AlCl3", "space_group": "C2/m", "share_of_atoms": 0.727, "formation_energy_eV_per_atom": -1.856, "structure_is_from": "the Materials Project"}, {"formula": "SrCl2", "space_group": "Pnma", "share_of_atoms": 0.273, "formation_energy_eV_per_atom": -2.932, "structure_is_by_analogy": true}], "energy_above_that_mixture_meV_per_atom": 0}, "notes_on_the_results": {"notes": ["The crystal lies 11 meV per atom above another structure of this formula, one from the Materials Project in space group P2/c. That structure has a formation energy of −2.161 eV per atom and 27.2 Å³ per atom, and is listed with 22 atoms in its primitive cell. On its own mesh of k-points, that structure's gap is 6.0 eV in r²SCAN+rVV10. The Materials Project or the COD lists a sample in that space group.", "The SrCl₂ in the mixture lies 9 meV per atom below a measured form, which is in space group Fm-3m (COD 1541509).", "The relaxed crystal is itself among the listed phases, one from the Materials Project, and the Materials Project or the COD lists a sample in its space group.", "No moments survive from a start with parallel spins.", "The band gap is indirect, from the zone-boundary point k = (0, 0, 1) to Γ. The least direct gap lies at Γ. Here k is in the reciprocal axes of the conventional cell."], "on_the_method": {"known_error": "On compounds with a large volume per atom in our tests, it missed measured formation enthalpies by 0.06 eV per atom and volumes by 1.7% on average. Its competing phases and elements may have used any of our builds. Put on one zero, their energies agreed within 0.13 meV per atom in nine of ten, but about one magnetic run in fifty ended in another state."}}, "run_times": {"relaxation_and_ground_state": ["The learned potential PET-MAD, first guess at the structure, which DFT may not use (44 atoms): 10 s on 4 vCPUs (Intel Xeon).", "r²SCAN+rVV10 single point, 2 runs (44 atoms): 16 s (2×2×2 k-mesh, spin-polarised) and 19 s (32 k-points) on 16 vCPUs (AMD EPYC).", "r²SCAN+rVV10 relaxation (44 atoms, 2×2×2 k-mesh, 6 steps): 20 s on 16 vCPUs (AMD EPYC).", "r²SCAN+rVV10 single point with band energies, 2 runs (44 atoms, 2×2×2 k-mesh): 23 s (bands at 13 k-points) and 31 s (bands at 31 k-points) on 16 vCPUs (AMD EPYC).", "Together these used 30 vCPU-minutes."]}}